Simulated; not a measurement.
{"step": "MoCp2Cl2* → Mo(cyclo[CCHCHCHCH])CpCl2* + H*", "covered_by": "Si*, 20 in the cell, or 11.4 a nm²", "abbreviations": {"Cp": "cyclopentadienyl, C5H5"}, "face": "Mo(110)", "about": "Part of a network of reactions for the thermal atomic layer deposition of Mo on itself. The slab was cut from the crystal at rev-vdW-DF2's lattice (a = 3.149 Å), and is 6.7 Å thick, with its lowest 50% of atoms held. In rev-vdW-DF2's tests of this slab with Cl, CO and an adatom, a finer k-mesh than the energies' moved an energy of adsorption by up to 0.03 eV (1.5%), a wider cell (where the site was the same) by 0.02 eV (0.8%), and more held layers by 0.02 eV (0.9%), where the percentages are of those energies' mean size. ", "method": "Plane-wave PAW DFT in our DFT code. rev-vdW-DF2 made the structures and vibrations, from starts that learned potentials proposed, and r²SCAN+rVV10, optB88-vdW and RPBE are single points on those structures. optB88-vdW is close kin to rev-vdW-DF2, so their agreement shows little. RPBE has no dispersion, so it binds large fragments too weakly, to the slab and to each other. A star marks what is adsorbed. Energies are electronic, with no zero-point energy unless they say so. PET-MAD ran with D3 dispersion. The slab is Mo100, with its lowest 50 atoms held, in a cell of 1.75 nm² by 27.5 Å, with a dipole correction. Its k-mesh is 2×2 shifted for structures and 3×3 for energies, which are extrapolated from a Gaussian smearing of 0.2 eV. Each energy had a search for lower electronic states. rev-vdW-DF2's also tested for a magnet, and the other methods have spin only where it found one. In a bond or a structure the slab's atoms are marked (s) and the layer's (l), and z is from the slab's highest atom under the layer alone. Atoms count as bonded within 1.22 times the sum of their covalent radii plus 0.1 Å, and hollows of different stacking aren't told apart. Wavenumbers are with the slab held still, so by the reduced mass the stretch of a bond to one of its atoms is too low, by up to about half where that atom is much the lighter. The layer is held still too, so the stretch of a heavy atom's bond to one of its light atoms can be several times too low. The layer serves as the surface. Its atoms stay near their places in the lowest arrangement found in which all touch the slab, and none of the slab's moves by over about 1.8 Å. Each energy is taken against that layer alone. Whatever the equation names is added to the whole layer. Whether such a layer would form, or last at a process's temperature, isn't tested here. Each reactant and product is at its lowest found, in a cell of its own with the whole layer. But MoCp2Cl2* was sought by landing the free molecule, so a lower form may lie behind a barrier. A path may pass through such a form, and the values still count from the given one.", "the_layer_alone_in_rev-vdW-DF2": {"copies_by_their_bonds": {"Si to 3 Mo": 12, "Si to 4 Mo": 8}, "contacts_of_bonding_length_between_copies": {"Si–Si": 28}}, "search": "The learned potential PET-MAD began 18 scans and 40 guesses with the bonds half made, and refined the lowest. DFT tried 3 of its lowest paths, and a lower one may exist. Moves between sites are taken to be faster than the step.", "known_errors": ["Against 15 barriers of small molecules on Ru, Rh, Ir and NiAl, derived from measurements (three are those of functionals that match molecular beams, one of them RPBE), the mean absolute error was 0.41 eV (46% of the mean size) in rev-vdW-DF2, 0.50 (55%) in r²SCAN+rVV10, 0.35 (39%) in optB88-vdW and 0.16 (18%) in RPBE. On average rev-vdW-DF2 put the 7 from the gas 0.56 eV (77%) too low, the 5 splittings on the surface 0.29 eV (31%) too low and the 3 recombinations 0.28 eV (22%) too high. In rev-vdW-DF2, 29 differences between them of over 0.2 eV (0.87 on average) were 58% off, and 86% had the right sign. So rev-vdW-DF2 missed our pass mark (0.2 eV and 25%, with differences under 50% off and 85% right in sign). RPBE met it. Trends between faces are barely tested. No measured case had a halogen, a precursor or a large ligand, or was on Mo or a silicide.", "In all 26 whole reactions that were checked against tabulated enthalpies (of metal halides, carbonyls and RuO₄), all four methods put the way from the gaseous precursor to the film too far uphill, by a mean 1.6 to 1.9 eV a molecule (47% to 57% of the mean size). Their spread doesn't show this error, and how it's shared among the steps is unknown.", "That check is of clean faces. Among spectators only two values were checked, water's binding among O on Ru and CO's barrier to burning among O on Rh (with 0.44 of a layer, against the measured 0.5), and the mean absolute error was 0.18 eV (20% of the mean size) in rev-vdW-DF2, 0.33 (37%) in r²SCAN+rVV10, 0.18 (21%) in optB88-vdW and 0.27 (30%) in RPBE. These are too few for a pass.", "A lower arrangement may exist. A fragment that is no step's reactant has seldom had such a start.", "Of 161 random states and tops on covered faces, a search twice as long from another seed found one lower by over 0.1 eV for 29 (18%), by 1.12 eV at most, and only a higher one for 25. It found one for 1 of the 2 that had none.", "In 14 random cases with no spin in the narrower cells, VASP's r²SCAN+rVV10 gave the saddles' heights over their two ends within 0.008 eV of this program's on average (1.0% of their mean size), and 0.04 eV at worst."], "outcome": "The top is a saddle that was converged on DFT's forces, with a negative curvature along its mode. DFT relaxations from its two sides gave the structures before and after it. Those could stop at 0.05 eV/Å, so either may be a shelf and no true minimum.", "top_above_the_reactants_eV": {"covered": {"rev-vdW-DF2": 1.02, "r²SCAN+rVV10": 1.21, "optB88-vdW": 1.03, "RPBE": 1.13, "range": "0.19 eV, 17% of their mean size (0.19 eV without RPBE)"}, "clean": {"rev-vdW-DF2": 0.02, "r²SCAN+rVV10": 0.02, "optB88-vdW": 0.03, "RPBE": 0.03}}, "top_above_the_free_molecule_eV": {"covered": {"rev-vdW-DF2": -0.14, "r²SCAN+rVV10": -0.27, "optB88-vdW": -0.22, "RPBE": 1.27, "range": "1.54 eV, 324% of their mean size (0.13 eV without RPBE)", "signs": "differ, but only by RPBE's"}, "clean": {"rev-vdW-DF2": -3.26, "r²SCAN+rVV10": -3.59, "optB88-vdW": -3.06, "RPBE": -0.89}}, "rise_of_the_top_from_the_clean_face_eV": {"rev-vdW-DF2": 3.12, "r²SCAN+rVV10": 3.31, "optB88-vdW": 2.84, "RPBE": 2.16, "range": "1.15 eV, 40% of their mean size (0.47 eV without RPBE)", "signs": "agree"}, "rates": {"about": "By transition-state theory, at kT/h over the highest in free energy of the top and the two sides, with no tunnelling, diffusion or count of equivalent paths. Where two fragments meet, a constant is per site, and is to be multiplied by both coverages. The adsorbate's atoms vibrate harmonically on a rigid slab, with imaginary modes and those under 50 cm⁻¹ raised to that, which understates the entropy of what is loosely bound. They leave out the layer's own vibrations and the entropy of its arrangements. The products apart have no energy here, so no rise to them is counted.", "°C": [200, 300, 400], "forward": {"rev-vdW-DF2_zero_point_change_to_the_top_eV": -0.19, "rev-vdW-DF2_prefactor_over_the_top_at_300_°C_per_s": "2.6e+12", "log10_rate_constant_per_s": {"rev-vdW-DF2": [3.5, 5.1, 6.2], "r²SCAN+rVV10": [1.5, 3.5, 4.9], "optB88-vdW": [3.4, 5.0, 6.2], "RPBE": [2.4, 4.2, 5.5], "range": [2.0, 1.6, 1.3], "range_without_RPBE": [2.0, 1.6, 1.3]}}, "from_the_gas": {"about": "Of an ideal gas that is trapped at every collision, and then either leaves or takes this step, on 15 sites a nm².", "collisions_per_site_and_s_at_10_Pa": [4700.0, 4300.0, 3900.0], "log10_chance_per_collision": {"rev-vdW-DF2": [-2.7, -3.1, -3.3], "r²SCAN+rVV10": [-1.4, -2.0, -2.3], "optB88-vdW": [-1.9, -2.4, -2.7], "RPBE": [-17.8, -15.5, -13.9], "range": [16.4, 13.5, 11.6], "range_without_RPBE": [1.3, 1.1, 1.0]}}}, "in_rev-vdW-DF2": {"apart": {"MoCp2Cl2*": "Cl to 1 Si"}, "along_the_path": {"before": {"eV_against_the_top_on_the_structures_mesh": -0.13, "parting_C20–H21_Å": 1.14, "bonded": "C to 1 Si"}, "top": {"eV_against_the_top_on_the_structures_mesh": 0.0, "parting_C20–H21_Å": 1.37, "bonded": "C to 1 Si; H to 1 Si"}, "after": {"eV_against_the_top_on_the_structures_mesh": -1.03, "parting_C20–H21_Å": 2.99, "bonded": "C to 1 Si; H to 1 Si"}}, "at_the_top": {"bonds_to_the_slab_Å": {"C20–Si(l)": [1.95], "H21–Si(l)": [1.75]}, "own_bonds_Å": {"Mo1–C2": 2.31, "Mo1–C4": 2.34, "C2–C4": 1.42, "Mo1–C6": 2.39, "C4–C6": 1.44, "Mo1–C8": 2.38, "C6–C8": 1.41, "Mo1–C10": 2.29, "C2–C10": 1.43, "C8–C10": 1.43, "Mo1–C12": 2.44, "Mo1–C14": 2.4, "C12–C14": 1.4, "Mo1–C16": 2.26, "C14–C16": 1.42, "Mo1–C18": 2.23, "C16–C18": 1.45, "Mo1–C20": 2.63, "C12–C20": 1.48, "C18–C20": 1.48, "C20–H21": 1.37, "Mo1–Cl22": 2.44, "Mo1–Cl23": 2.4}, "bader_charge_e": -0.62, "bader_charges_e": {"Mo1": 1.52, "C2": -0.12, "C4": -0.12, "C6": -0.11, "C8": -0.08, "C10": -0.12, "C12": -0.12, "C14": -0.07, "C16": -0.14, "C18": -0.15, "C20": -0.68, "Cl22": -0.54, "Cl23": -0.54}, "work_function_eV": {"the_layer_alone": 5.12, "with_it": 4.56}, "wavenumbers_cm-1": "651i 27 32 45 65 77 82 121 143 162 186 198 242 248 270 280 300 322 340 349 393 403 573 582 585 595 787 791 803 814 820 822 825 837 852 891 910 914 924 934 993 996 1012 1019 1044 1055 1063 1091 1103 1122 1132 1241 1249 1328 1351 1370 1388 1408 1415 1438 3107 3120 3132 3133 3142 3145 3166 3170 3178", "structure_Å": "Mo1 0.00 0.00 6.02; C2 1.98 -1.14 5.68; H3 2.66 -0.81 4.90; C4 0.94 -2.09 5.55; H5 0.70 -2.64 4.64; C6 0.30 -2.23 6.83; H7 -0.55 -2.87 7.04; C8 0.93 -1.36 7.73; H9 0.64 -1.19 8.76; C10 1.95 -0.65 7.03; H11 2.57 0.14 7.44; C12 -1.63 1.21 4.66; H13 -1.43 2.22 4.31; C14 -2.23 0.89 5.88; H15 -2.56 1.61 6.62; C16 -2.20 -0.52 6.06; H17 -2.63 -1.07 6.89; C18 -1.59 -1.07 4.87; H19 -1.55 -2.13 4.63; C20 -1.47 -0.01 3.84; H21 -2.67 -0.09 3.18; Cl22 -0.30 1.33 8.04; Cl23 1.28 1.88 5.24; Si(l) -0.39 -0.05 2.22; Si(l) -3.95 -0.25 2.01"}}, "notes": ["MoCp2Cl2* is bound differently on the clean face (Mo to 1 Mo; C to 2 Mo (×2); C to 1 Mo (×3); H to 1 Mo; Cl to 2 Mo; Cl to 1 Mo), so the two faces' values are of unlike states.", "MoCp2Cl2* is taken as it lands from the gas, with no full bond from its Mo to the slab. A form with one may be much lower, and may be the one in which it lands on another face.", "The two faces' tops are bound in unlike ways, so their difference includes a change of path.", "In RPBE the reactant lies above the free molecule at this structure, so barriers and rates from that state mean little there."], "doubts": ["Some of these results are doubtful; see the notes after them."], "notes_on_the_results": {"doubts": ["MoCp2Cl2* moves an atom of the slab or the layer by 0.86 Å, so it doesn't simply lie on the face as that was cut.", "In rev-vdW-DF2 1 of 5 starts of MoCp2Cl2* on the clean face didn't stay as they were. The lowest of those became Mo(cyclo[CCHCHCHCH])CpCl* + Cl* + H*, 3.15 eV below the given state, which may be short-lived.", "On PET-MAD 28 of 64 starts of MoCp2Cl2* on the clean face broke up, so it may split as it lands. Its state is only the lowest that stayed whole.", "The top moves distant atoms of the slab or the layer by up to 0.48 Å, so its energy may include a change of the face itself."]}, "run_times": ["a search for a fragment's layers with the learned potential PET-MAD (137 atoms): 3,176 s on 16 vCPUs (AMD EPYC).", "anneals by molecular dynamics, and relaxations with a learned potential, and not DFT (120 atoms): 84 s on one shared H100.", "relaxations with a learned potential, and not DFT (120 atoms): 1 s on one shared H100.", "rev-vdW-DF2 relaxation of a slab in our DFT code, 5 runs (120 atoms): 150 to 193 s each on 16 vCPUs (AMD EPYC, Intel Xeon).", "rev-vdW-DF2 single point on a slab in our DFT code, with a search for lower electronic states, 2 runs (120 atoms): 117 to 469 s each on 16 vCPUs (AMD EPYC).", "a search for a fragment's poses with the learned potential PET-MAD (143 atoms): 1,174 s on 16 vCPUs (AMD EPYC).", "a search for a step's saddles with the learned potential PET-MAD (143 atoms): 899 s on 16 vCPUs (Intel Xeon).", "rev-vdW-DF2 search for a saddle and its ends in our DFT code, with the learned potential PET-MAD choosing the steps (143 atoms): 7,044 s on 16 vCPUs (AMD EPYC).", "a run of our DFT code that needed more memory, 5 runs (120 to 143 atoms): 283 to 1,708 s each on 16 vCPUs (AMD EPYC, Intel Xeon).", "rev-vdW-DF2 single point on a slab in our DFT code, with a search for lower electronic states, 2 runs (120 to 143 atoms): 299 to 379 s each on 32 vCPUs (AMD EPYC).", "r²SCAN+rVV10 single point on a slab in our DFT code, with a search for lower electronic states, 2 runs (120 to 143 atoms): 321 to 371 s each on 16 vCPUs (AMD EPYC).", "optB88-vdW single point on a slab in our DFT code, with a search for lower electronic states, 2 runs (120 to 143 atoms): 159 to 171 s each on 16 vCPUs (AMD EPYC).", "RPBE single point on a slab in our DFT code, with a search for lower electronic states, 2 runs (120 to 143 atoms): 98 to 162 s each on 16 vCPUs (AMD EPYC, Intel Xeon).", "rev-vdW-DF2 force constants of an adsorbate by finite differences in our DFT code, 4 runs (143 atoms): 1,595 to 2,980 s each on 32 vCPUs (AMD EPYC, Intel Xeon)."]}